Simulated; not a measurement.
{"formula": "Y3ZnIn2", "space_group": "P4/mmm", "property": "relaxed structure and formation energy", "method": {"name": "r²SCAN", "program": "dft", "known_error": "On alloys and other crystals with few anions or none in our tests, it missed measured formation enthalpies by 0.05 eV per atom and volumes by 1.5% on average. Its competing phases and elements may have used any of our builds. Put on one zero, their energies agreed within 0.13 meV per atom in nine of ten, but about one magnetic run in fifty ended in another state."}, "notes": ["A learned potential took the relaxation's first steps, and DFT finished it. No distortion of lower symmetry was looked for, except any that an order of spins or orbitals brings, so the crystal may be unstable against one.", "The hull is built from a list of measured and predicted phases of these elements, in the same method. Most of those were relaxed by a learned potential and then loosely by DFT, which in a few left the potential's cell as it was.", "In our tests the cohesive energies of 22 transition metals missed by 0.4 eV per atom on average, and a compound carries its elements' errors in proportion.", "The states at the Fermi level are averaged over about 0.1 eV.", "A label such as Y1 counts that element's sites, in the structure's order.", "The formation energy is relative to hcp Y (ferromagnetic in r²SCAN, unlike the real metal; the moments lower that metal by about 40 meV per Y atom), hcp Zn and tetragonal In."], "values": {"formation_energy_eV_per_atom": -0.55, "energy_above_hull_meV_per_atom": 25, "cohesive_energy_eV_per_atom": 3.66, "band_gap_eV": 0.0, "states_at_fermi_level_per_eV_per_atom": 0.53, "unenhanced_sommerfeld_coefficient_mJ_per_K2_per_mol_of_atoms": 1.25, "density_g_per_cm3": 6.18, "volume_Å3_per_atom": 25.14, "magnetic_order": "none", "dimensions_of_bonding": 3, "is_polar": false, "nearest_neighbours_Å": {"Y–Zn": 3.09, "Y–In": 3.24}, "neighbours": {"Y1": "8 In at 3.27 Å and 4 Y at 3.64 Å", "Y2": "4 Zn at 3.09 Å, 4 In at 3.24 Å and 5 Y (1 at 3.42 and 4 at 3.64 Å)", "Zn": "8 Y at 3.09 Å [cube]", "In": "8 Y (4 at 3.24 and 4 at 3.27 Å) and 4 In at 3.64 Å"}, "shortest_distances_of_other_pairs_Å": {"Zn–Zn": 3.64, "Zn–In": 3.68}, "lowest_mixture_of_other_formulas": [{"formula": "Y3In2", "space_group": "I4/mcm", "share_of_atoms": 0.625, "formation_energy_eV_per_atom": -0.592, "structure_is_by_analogy": true}, {"formula": "YZnIn", "space_group": "P6_3mc", "share_of_atoms": 0.25, "formation_energy_eV_per_atom": -0.593, "structure_is_by_analogy": true}, {"formula": "YZn2", "space_group": "Imma", "share_of_atoms": 0.125, "formation_energy_eV_per_atom": -0.453, "structure_is_by_analogy": true}], "energy_above_that_mixture_meV_per_atom": 25}, "structure": {"cell": {"a": 3.637, "c": 11.4}, "sites": [["Y", "1a", 0, 0, 0], ["Y", "2g", 0, 0, 0.3499], ["Zn", "1d", 0.5, 0.5, 0.5], ["In", "2h", 0.5, 0.5, 0.1769]], "relaxed_in": "r²SCAN", "before_relaxation": {"source": "a guess, made by putting other elements into a known structure and scaling its cell", "space_group": "P4/mmm", "cell": {"a": 3.645, "c": 11.453}, "sites": [["Y", "1a", 0, 0, 0], ["Y", "2g", 0, 0, 0.3549], ["Zn", "1d", 0.5, 0.5, 0.5], ["In", "2h", 0.5, 0.5, 0.1795]]}}, "notes_on_the_results": {"notes": ["Another structure of this formula, one from Alexandria in space group P-3m1, lies 14 meV per atom above the crystal.", "No lower state came from starting with parallel or opposed spins. The first, coarse run had moments, which died in the relaxation."]}, "run_times": {"relaxation_and_ground_state": ["The learned potential PET-MAD, first guess at the structure, which DFT may not use (6 atoms): 17 s on 4 vCPUs (AMD EPYC).", "r²SCAN single point, 12 runs: from 6 s (6 atoms, 256 k-points, light settings) to 93 s (12 atoms, 100 k-points, spin-polarised, light settings) on 4 vCPUs, summing to 5.5 min.", "r²SCAN relaxation, 2 runs (6 atoms, 256 k-points, spin-polarised, 7 steps): 13 to 16 s each on 16 vCPUs (AMD EPYC).", "r²SCAN single point with band energies (6 atoms, 288 k-points, bands at 149 k-points): 14 s on 4 vCPUs (Intel Xeon).", "Together these used 32 vCPU-minutes."]}}